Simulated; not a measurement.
{"formula": "CeAuGe", "space_group": "P6_3mc", "property": "surface energy and work function", "of": {"face": "(1 0 -1 0)", "termination": "half a plane of Ce, with AuGe at 1.29 Å beneath it as cut"}, "method": {"name": "r²SCAN on a slab", "program": "dft", "known_error": "In our r²SCAN tests on four faces of Fe and Ni, work functions were 0.25 to 1.0 eV too low, and Fe's mean surface energy matched measurement; other magnets' are untested."}, "notes": ["The slab was started in the crystal's magnetic order, and no other was tried at the face.", "Its f electrons can settle in other orbitals than the crystal's, which isn't checked directly. In our tests that moved a metal's surface energy by about 0.1 J/m², and made an oxide's far too high.", "The surface stress is rough: in our test on one face of a metal, it went from 0.8 to 1.9 N/m with the mesh and the thickness.", "The moments are sizes, for each element's outermost atoms, however deep those lie. Each is within a sphere whose radius is about 0.4 of its atom's shortest bond, so a change in that bond at the face changes the value by that alone.", "The cut leaves half of one plane on each side, and a face that ends in a whole plane can have very different values.", "The cut breaks 16.7 Ce–Au (3.20 to 3.35 Å), 16.7 Ce–Ge (3.16 to 3.40 Å) and 5.6 Au–Ge (2.60 Å) bonds per nm², for the two new faces together.", "The slab is bare and stoichiometric. A learned potential (PET-OMat) chose its cut and starting positions, from which r²SCAN relaxed it. A reconstruction may have been missed, and no other thickness was tried.", "The values leave out spin–orbit coupling.", "The remaining notes are on the crystal's structure and ground state.", "r²SCAN leaves the 4f electron of trivalent Ce at the Fermi level, which can make an insulator a metal. A partly filled 4f shell has several states in r²SCAN, and a calculation can end in one that is up to 0.1 eV per atom above the lowest.", "r²SCAN can give a metal moments that are too large, or that the real one lacks, and can choose the wrong order."], "caution": "Some of these results are doubtful; see the notes after them.", "values": {"surface_energy_J_per_m2": 1.36, "work_function_eV": 1.88, "tensile_surface_stress_averaged_over_directions_N_per_m": -0.5, "outer_atoms_move_out_from_slab_middle_A": {"Ce": -0.29}, "moment_within_spheres_of_topmost_atoms_μB": {"Ce": 1.04}, "their_moment_within_spheres_in_the_crystal_μB": {"Ce": 1.02}}, "structure": {"cell": {"a": 4.47, "c": 8.046}, "sites": [["Ce", "2a", 0, 0, 0], ["Au", "2b", "1/3", "2/3", 0.2355], ["Ge", "2b", "1/3", "2/3", 0.7744]], "relaxed_in": "r²SCAN", "starting_structure": "a measured one from the Crystallography Open Database", "slab": {"atoms": 24, "thickness_A": 15.5, "surface_cell": {"a": 4.47, "b": 8.05, "gamma": 90.0}}}, "ground_state": {"method": "r²SCAN", "program": "dft", "energy_above_hull_meV_per_atom": 0, "magnetic_order": "antiferromagnetic", "kind_of_order_is_decided_in_this_method": false}, "notes_on_the_results": {"notes": ["Those differ slightly, which adds to the error of any difference between the runs, and can by itself fail a check.", "The remaining notes are on the crystal's structure and ground state.", "The magnetic order is undecided, since the states that were compared may fill their orbitals differently.", "Spin–orbit coupling takes the ground state's density of states at the Fermi level from 0.08 to 0.22 per eV per atom."]}, "run_times": {"this_property": ["The learned potential PET-OMat, first guess at the structure, which DFT may not use (12 atoms): 10 s on 4 vCPUs (AMD EPYC).", "The learned potential PET-OMat, screening and relaxations of candidate slabs, 3 runs (at most 96 atoms): from 48 s (1 face) to 4.1 min (13 faces) on 16 vCPUs, summing to 5.9 min.", "r²SCAN relaxation in a fixed cell, with its SCF unconverged, 6 runs (spin-polarised, cell with vacuum): from 16 min (24 atoms, 45 k-points) to 2.7 h (48 atoms, 20 k-points) on 16 vCPUs (AMD EPYC), summing to 5.7 h.", "r²SCAN relaxation in a fixed cell, 4 runs (24 atoms, spin-polarised, cell with vacuum): from 64 min (45 k-points, 8 steps) to 1.8 h (36 k-points, 7 steps) on 32 vCPUs (AMD EPYC), summing to 5.3 h.", "r²SCAN single point, with its SCF unconverged, 3 runs (24 atoms, spin-polarised, cell with vacuum): from 47 min (91 k-points) to 52 min (65 k-points) on 16 vCPUs, summing to 2.5 h.", "r²SCAN single point, 3 runs (24 atoms, spin-polarised, cell with vacuum): from 47 min (65 k-points) to 87 min (91 k-points) on 32 vCPUs, summing to 3.4 h.", "r²SCAN single point (24 atoms, 91 k-points, spin-polarised, cell with vacuum): 41 min on 16 vCPUs (AMD EPYC).", "r²SCAN single point, 3 runs (12 atoms, spin-polarised): from 47 s (819 k-points) to 87 s (780 k-points) on 16 vCPUs (AMD EPYC), summing to 3.3 min.", "r²SCAN relaxation in a fixed cell, out of memory (48 atoms, 20 k-points, spin-polarised, cell with vacuum): 4 s on 32 vCPUs (AMD EPYC).", "Together these used 423 vCPU-hours.", "These runs were for 5 cuts of its faces together."]}}